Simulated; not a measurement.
{"formula": "FeGa2GeO6", "space_group": "C2/c", "property": "magnetic ground state among collinear orders", "method": {"name": "r²SCAN+U (U = 2.5 eV on Fe)", "program": "dft", "known_error": "On oxides and halides with a U in our tests, it told rightly whether a magnet has a net moment or is an antiferromagnet in 158 of 184, missed measured ordered moments by 0.3 μB on average, and gave an order to 10 of 11 that really have none. Its competing phases and elements may have used any of our builds. Put on one zero, their energies agreed within 0.13 meV per atom in nine of ten, but about one magnetic run in fifty ended in another state."}, "notes": ["The moments are spins alone, and a site's is that within a sphere whose radius is about 0.4 of its atom's shortest bond.", "A label such as O1 counts that element's sites, in the structure's order.", "In our tests on oxides, the gap in r²SCAN with a U missed measured ones by 0.5 eV on average, and was about as often too wide as too narrow."], "caution": "Some of these results are doubtful; see the notes after them.", "structure": {"cell": {"a": 9.364, "b": 8.899, "c": 5.169, "beta": 97.28}, "sites": [["Fe", "4e", 0, 0.0843, 0.25], ["Ga", "8f", 0.186, 0.4023, 0.2931], ["Ge", "4e", 0, 0.7315, 0.25], ["O", "8f", 0.1028, 0.2572, 0.0789], ["O", "8f", 0.1165, 0.1073, 0.6374], ["O", "8f", 0.129, 0.4151, 0.6289]], "relaxed_in": "r²SCAN+U (U = 2.5 eV on Fe)", "starting_structure": "a calculated one from the Alexandria database"}, "values": {"magnetic_order": "antiferromagnetic", "kind_of_order_is_decided_in_this_method": false, "net_moment_μB_per_formula_unit": 0.0, "site_moments_μB": {"Fe": [3.45, -3.45], "O1": [0.04, -0.04], "O2": [0.06, -0.06]}, "list_of_orders": [{"order": "the ground state's order (spins opposed in none of the Fe–Fe pairs at 2.99 Å, all at 5.85 Å and all at 6.46 Å)", "energy_meV_per_magnetic_atom": -0.6}, {"order": "spins opposed in none of the Fe–Fe pairs at 2.99 Å, half at 5.85 Å and half at 6.46 Å", "energy_meV_per_magnetic_atom": -0.5}, {"order": "parallel spins", "energy_meV_per_magnetic_atom": 0}, {"order": "spins opposed in half of the Fe–Fe pairs at 2.99 Å, all at 5.85 Å and half at 6.46 Å", "energy_meV_per_magnetic_atom": 3.4}, {"order": "spins opposed in all of the Fe–Fe pairs at 2.99 Å, all at 5.85 Å and none at 6.46 Å", "energy_meV_per_magnetic_atom": 6.5}]}, "ground_state": {"method": "r²SCAN+U", "program": "dft", "energy_above_hull_meV_per_atom": 30}, "notes_on_the_results": {"notes": ["By their coarse meshes of k-points, the list's energies can be several meV off.", "The magnetic order is undecided, since the lowest states are too close to rank with confidence. One of them has a net moment of 4.0 μB per formula unit, and the values are for another. Spins are parallel out to 5.17 Å, and opposed in all of the Fe–Fe pairs at 5.85 Å and in all at 6.35 Å. The spins form alternating (100) layers, 4.6 Å apart.", "This is the lowest state found from 11 collinear starts. The list's distances and energies, per Fe, are from rougher runs with fewer k-points, on the structure relaxed from parallel spins. With the full k-points, and relaxed only where that promised a gain, this state lies 0.6 meV per Fe below parallel spins. Relaxing this order promised next to no gain, so its structure is the one to which the parallel start relaxed. The gap depends on the order: in r²SCAN+U and on the same k-points, another state, with a net moment of 4.0 μB per formula unit, has a gap that is 0.05 eV narrower. The list leaves out further states, from +3.8 up.", "The electrons with a U may settle in several states, and this is the lowest that a search found in this cell. A run that starts from free atoms' orbitals, with high parallel spins, ends instead in another insulating state. That lies 11 meV per atom above the lowest state that a search of the orbitals finds, with both on a starting guess that a learned potential had relaxed and DFT hadn't."]}}